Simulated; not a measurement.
{"formula": "CdBe2Se3", "space_group": "Fdd2", "property": "Bader charges", "method": {"name": "r²SCAN, with Bader's analysis of the density", "program": "our DFT code", "known_error": "In our tests on over 100 crystals, our DFT code's and VASP's mean charges of an element differed by 0.01 e in the median, and by about 0.3 e at most, in perchlorates, where our DFT code's match a calculation with all the electrons."}, "notes": ["Sites are numbered by element in the order of the structure's list, and are given only where an element's atoms differ by 0.05 e or more.", "A Bader charge is not an oxidation state: in a salt it's usually smaller, and in an alloy it also counts how the atoms share the space.", "Our own script averages the atoms' charges, and gives any maximum of the density on a bond between two like atoms of a non-metal or metalloid to those atoms.", "The remaining notes are on the crystal's structure and ground state.", "The gap in r²SCAN is typically 20 to 30% too narrow, by our tests."], "values": {"mean_charges_e": {"Cd": 0.79, "Be": 1.64, "Se": -1.36}, "charges_of_unlike_sites_e": {"Se1": -1.41, "Se2": -1.24, "Se3": -1.42}, "mean_basin_volumes_Å3": {"Cd": 20.4, "Be": 2.5, "Se": 32.5}}, "structure": {"cell": {"a": 7.817, "b": 23.376, "c": 10.769}, "sites": [["Cd", "16b", 0.0056, 0.172, 0], ["Be", "8a", 0, 0, 0.0007], ["Be", "8a", 0, 0, 0.4989], ["Be", "16b", 0.0016, 0.1649, 0.4972], ["Se", "16b", 0.0033, 0.2635, 0.1389], ["Se", "16b", 0.0268, 0.4243, 0.6218], ["Se", "16b", 0.0283, 0.082, 0.6102]], "relaxed_in": "r²SCAN", "starting_structure": "a calculated one from the Alexandria database"}, "ground_state": {"method": "r²SCAN", "program": "our DFT code", "energy_above_hull_meV_per_atom": 52, "magnetic_order": "none"}, "run_times": {"this_property": ["Our DFT code, r²SCAN single point with Bader charges (24 atoms, 96 k-points): 28 s on 16 vCPUs (AMD EPYC)."]}}